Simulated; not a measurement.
{"formula": "CsRb2K2ReO6", "space_group": "C2/m", "property": "effective masses", "method": {"name": "r²SCAN without spin–orbit coupling or phonons, as the bare bands' conductivity masses, averaged over each edge's carriers at 300 K", "program": "The DFT code and BoltzTraP2 26.3.1", "known_error": "We have no test on bands as narrow as its holes', whose masses depend strongly on the functional, and whose real carriers often hop as small polarons, while in our tests the electrons' masses of 12 semiconductors were 8% off HSE06's."}, "notes": ["A carrier's mass is the harmonic mean over directions.", "The distance to the next band is the least at one k-point, among the states within 0.1 eV of the edge.", "Spin–orbit coupling on its heavy atoms can change the masses markedly.", "Coordinates of k are in the reciprocal axes of the conventional cell.", "The remaining notes are on the crystal's structure and ground state.", "The gap in r²SCAN is typically 20 to 30% too narrow, by our tests."], "values": {"electron_mass_mₑ": 1.4, "electron_masses_by_direction_mₑ": {"at 8° from [10−1]": 1.0, "at 8° from [101]": 1.2, "along b": 2.4}, "electron_density_of_states_mass_mₑ": 2.1, "effective_density_of_conduction_states_at_300_K_per_cm3": 7.8e+19, "conduction_bottom_at": "zone-boundary point k = (0.5, 0.5, −0.5)", "distance_to_the_next_conduction_band_eV": 0.24, "hole_mass_mₑ": 6.2, "hole_masses_by_direction_mₑ": {"along [101]": 2.4, "along [10−1]": 22, "along b": 36}, "hole_density_of_states_mass_mₑ": 16, "effective_density_of_valence_states_at_300_K_per_cm3": 1.6e+21, "valence_top_at": "zone-boundary point k = (0.5, 0.5, 0)", "distance_to_the_next_valence_band_eV": 0.0}, "structure": {"cell": {"a": 6.481, "b": 10.991, "c": 6.476, "beta": 107.17}, "sites": [["Cs", "2a", 0, 0, 0], ["Rb", "4g", 0, 0.3324, 0], ["K", "4h", 0, 0.1661, 0.5], ["Re", "2d", 0, 0.5, 0.5], ["O", "4i", 0.3188, 0, 0.684], ["O", "8j", 0.1747, 0.3777, 0.6736]], "relaxed_in": "r²SCAN", "starting_structure": "a calculated one from the Open Quantum Materials Database"}, "ground_state": {"method": "r²SCAN", "program": "dft", "energy_above_hull_meV_per_atom": 9, "magnetic_order": "none"}, "run_times": {"this_property": ["r²SCAN single point with band energies, 5 runs (12 atoms, 45 k-points): from 8 s (bands at 77 k-points) to 26 s (bands at 320 k-points) on 16 vCPUs (Intel Xeon), summing to 96 s.", "r²SCAN single point with band energies (12 atoms, 45 k-points, bands at 1 k-point): 8 s on 4 vCPUs (Intel Xeon).", "BoltzTraP2, band interpolation and Boltzmann transport (12 atoms, 7 bands, 587 irreducible k-points): 8 s on 4 vCPUs (Intel Xeon).", "Together these used 27 vCPU-minutes."]}}